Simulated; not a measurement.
{"formula": "Cs3CrH6", "space_group": "Fm-3m", "property": "refractive index and optical absorption", "method": {"name": "r²SCAN by independent particles, moved to HSE06's gap, without excitons, local fields, phonons or spin–orbit coupling", "program": "dft", "known_error": "We have no test on magnets, and in our tests on 54 other crystals with direct gaps over 1.2 eV, it missed the refractive index measured below the gap by 3% on average."}, "notes": ["In a magnet one shift for all transitions is crude, and those within an ion's own shell, which colour many such crystals, are missing.", "HSE06 can open a false gap in a magnetic chalcogenide, pnictide or intermetallic compound of V, Cr, Fe, Co or Ni that is really a metal, or make a real gap far too wide: in one of our tests three times the measured one.", "The onsets share the error of HSE06's gap. In our tests on 44 magnetic insulators of 3d metals, HSE06 missed the measured gap, mostly an edge of absorption, by 0.7 eV on average, and was usually too wide.", "The remaining notes are on the crystal's structure and ground state.", "r²SCAN can choose the wrong magnetic order, or give one to a crystal that really has none."], "caution": "Some of these results are doubtful; see the notes after them.", "structure": {"cell": {"a": 9.239}, "sites": [["Cs", "4a", 0, 0, 0], ["Cs", "8c", 0.25, 0.25, 0.25], ["Cr", "4b", 0.5, 0.5, 0.5], ["H", "24e", 0.3105, 0, 0]], "relaxed_in": "r²SCAN", "starting_structure": "a calculated one from the Alexandria database"}, "values": {"refractive_index_at_long_wavelengths": 1.76, "electronic_permittivity": 3.09, "refractive_index_at_589_nm": 1.8, "abbe_number": 29, "onset_of_direct_absorption_at_1_per_μm_eV": 4.71, "onset_above_band_gap_eV": 0.31, "onset_of_direct_absorption_at_10_per_μm_eV": 5.66, "direct_absorption_at_589_nm_per_μm": 0, "efficiency_of_an_ideal_solar_cell_0.5_μm_thick_by_direct_absorption_percent": 0.0}, "ground_state": {"method": "r²SCAN", "program": "dft", "energy_above_hull_meV_per_atom": 0, "magnetic_order": "antiferromagnetic"}, "notes_on_the_results": {"notes": ["Every transition is moved up by 1.46 eV, which makes the least direct gap 4.41 eV, as in HSE06. That is also its band gap.", "The transition across r²SCAN's least direct gap is forbidden or nearly so: its Kane energy 2|p|²/m is under 0.01 eV. The first transition at that point whose mean Kane energy is 1 eV or more lies 0.80 eV higher.", "Direct absorption that is under 1 per μm, but can still matter in a thick piece, begins at the least direct gap of 4.41 eV.", "Some polarisation reaches 1 per μm at 4.65 eV, and at 5.04 eV all of them do, a spread of 0.39 eV. In between, the strongest absorption falls back to 1.1 per μm, at 4.98 eV.", "Up to 11 eV, the mean ε₂, smoothed by 0.1 eV, has peaks of 8.1 at 6.2 eV, 4.1 at 7.4 eV and 3.5 at 8.9 eV.", "The order of its spins splits polarisations that the given structure makes alike, so the spread of the onsets is unsure, and the birefringence may owe something to that order.", "The remaining notes are on the crystal's structure and ground state.", "Without a U, the gap in r²SCAN of a compound with moments on an open d shell can be several times too narrow."]}, "run_times": {"this_property": ["HSE06 single point with band energies (20 atoms, 25 k-points, bands at 3 k-points, spin-polarised): 32 s on 16 vCPUs (Intel Xeon).", "r²SCAN single point with independent-particle optics (20 atoms, 108 k-points, 134 bands, k·p interpolation between the k-points, spin-polarised): 49 s on 16 vCPUs (Intel Xeon).", "r²SCAN single point with independent-particle optics (20 atoms, 108 k-points, 1 k-point for the optics, 46 empty bands, spin-polarised): 19 s on 16 vCPUs (Intel Xeon).", "Together these used 27 vCPU-minutes."]}}